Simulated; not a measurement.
{"material": "amorphous SiO₂/largely crystalline HfO₂ with an oxide layer of 75% Mo and 25% Sc", "family": "dipole layers between amorphous silica and largely crystalline hafnia", "design": {"dopant": "Sc", "codopant": "Mo", "share": 75}, "added_cations_1e14_per_cm2": {"Mo": 5.44, "Sc": 1.81}, "method": "Learned potentials made this structure. NEP89 quenched the two films, and PET-MAD relaxed them, and then, with every mass set to 25 u, melted the middle of the stack at 5000 K, held it at 3200 K for 4.5 ps, cooled it to 1400 K in 9 ps and then to 100 K, and relaxed it. r²SCAN at 500 eV (PAW, Γ point, dipole correction) then relaxed it for up to 12 steps, towards 0.12 eV/Å. Atoms tagged 0 stayed where the potentials put them, and those tagged 2 moved as one body. The undoped stacks' and crystalline oxides' values were calculated beforehand in the DFT code, with the same PAW files. A threshold shift is the vacuum step of a blank, which is the same stack with a layer of HfO₂, less this stack's.", "check_against_measurements": "This method missed its check: for six elements, differences between mean shifts were 0.32 V off, where 0.25 was allowed and predicting no change gives 0.44. That supports a large change's direction, and not its size. The other quantities are unchecked. No measured shift was compared for Mo. Measured with Sc alone, in other stacks: −0.05 V for a whole film of its oxide, with fixed charge taken out (Adachi et al., ECS Transactions 11(4), 157, 2007).", "limits": "There is no silicon channel, gate metal or fixed charge, and the layer was put at the interface by hand. The potentials have no explicit long-range electrostatics. PET-MAD's energies favour large dipoles more than r²SCAN's do, so it probably exaggerates differences between layers. The slab's free faces can set its gap. The melt's height is fixed by an assumed volume for each oxide, which the added thickness mostly repeats.", "note": "This is one small glass. Its step scatters from glass to glass by 0.6 to 1.2 V, depending on the layer, so only the mean of many is a prediction. A state's shares are as the DFT code divides it among the atoms, and another division would give other shares.", "zero_of_the_shifts": "The blank only adds HfO₂ to HfO₂, which should shift nothing, yet its vacuum step lies 0.26 ± 0.05 V from that of the stack with no layer, for an unknown cause. So the zero of these shifts is unsure by about that much, and those from the blank were mostly more negative than the measured ones. This layer's mean shift is negative from the blank and positive from the stack with no layer, so the calculation doesn't show which way it moves a threshold.", "threshold_shift_of_all_cells_V": {"mean": -0.142, "standard_error": 0.07, "cells": 127, "mean_from_the_stack_with_no_layer": 0.121}, "r2SCAN": {"vacuum_step_hafnia_less_silica_eV": -0.472, "slab_gap_eV": 2.275, "highest_filled_state_shares": {"O": 0.95, "Si": 0.0, "Hf": 0.04, "Mo": 0.0, "Sc": 0.0}, "lowest_empty_state_shares": {"O": 0.37, "Si": 0.0, "Hf": 0.04, "Mo": 0.59, "Sc": 0.0}, "threshold_shift_V": -0.544, "largest_force_left_eV_per_angstrom": 0.952, "dopants": {"Mo": {"effective_coordination_number": 4.06, "oxygen_bond_angstrom": 1.803, "share_of_its_oxygens_on_Si": 0.08, "share_of_its_oxygens_on_Hf": 0.64}, "Sc": {"effective_coordination_number": 4.5, "oxygen_bond_angstrom": 2.046, "share_of_its_oxygens_on_Si": 0.4, "share_of_its_oxygens_on_Hf": 0.6}}, "Si_O_Si_bridges": 45, "oxygens_on_one_Si": 6, "O_O_bonds": 0}, "structure_from_the_learned_potentials": {"cell_angstrom": [10.5, 10.5, 30.0], "elements": "O Si O O O Si Si Si Si O O Si O O O O Si O O O O O O Si O Si O O O O O Si O O O O Si O O Si O O Si O Si Si O O O Si Si Si Si O Si Si O Si O O O Si Si O O O O O O O O O O Hf O O O Hf Hf Hf O O O Hf O O O O Hf Hf Hf Hf O Hf Hf O O O O O Hf Hf O O O Hf Hf Hf O O O O O O O Hf O O O O O O O Hf O O Hf Hf Hf O O Hf O O O O Hf O O O O O O Hf O Mo O O O O Sc O Mo Mo O O Mo O O O O O O O O O Mo O O Sc Mo O O", "tags": "10011101111111000001100011010111011110101011100001010001110100000111000122221112212121111111212211222121222122221112111221121212211122112211221211111111111111111111111111111", "positions_angstrom": [[0.501, 8.507, 12.586], [4.524, 10.298, 5.696], [1.972, 4.996, 6.242], [3.097, 10.479, 9.507], [2.758, 5.208, 10.608], [4.956, 3.985, 12.311], [3.104, 3.962, 6.813], [0.866, 6.997, 12.059], [6.941, 9.637, 10.149], [0.693, 9.083, 10.012], [7.844, 9.676, 13.912], [0.394, 9.727, 11.493], [3.75, 1.07, 11.882], [7.789, 3.161, 10.482], [4.598, 0.019, 7.334], [3.506, 0.895, 5.033], [0.924, 6.164, 6.708], [7.426, 4.479, 6.09], [9.435, 8.549, 8.406], [0.575, 5.745, 13.06], [6.764, 10.19, 11.657], [1.912, 10.171, 6.638], [0.801, 6.593, 8.277], [9.848, 1.529, 6.041], [2.482, 7.248, 11.926], [10.462, 4.37, 13.71], [3.828, 8.836, 5.472], [7.977, 1.706, 12.783], [4.62, 3.964, 6.146], [4.542, 5.551, 12.55], [4.755, 3.684, 10.674], [0.091, 7.712, 9.288], [3.237, 8.404, 7.991], [6.521, 3.812, 12.665], [6.841, 7.113, 12.562], [4.874, 7.094, 10.636], [2.745, 1.026, 10.662], [7.57, 10.186, 7.29], [9.187, 3.983, 12.745], [2.565, 8.672, 6.517], [9.435, 10.295, 11.858], [9.697, 3.078, 6.447], [7.906, 3.186, 12.122], [7.368, 8.076, 10.24], [6.48, 6.931, 10.947], [2.15, 1.126, 5.916], [9.974, 0.565, 7.354], [9.91, 5.659, 6.324], [6.497, 2.114, 6.677], [3.359, 3.927, 9.813], [7.138, 0.727, 6.106], [8.041, 0.124, 12.569], [8.919, 4.444, 6.795], [8.658, 4.427, 8.414], [4.135, 9.626, 8.619], [7.353, 4.309, 9.384], [5.512, 9.536, 9.43], [3.662, 6.299, 11.419], [6.092, 4.233, 8.292], [1.361, 0.551, 11.497], [2.488, 2.455, 6.812], [8.942, 10.105, 8.172], [6.124, 3.7, 6.748], [1.508, 7.546, 6.034], [8.492, 1.073, 5.261], [7.054, 5.568, 10.346], [8.194, 0.012, 9.567], [10.493, 6.786, 10.664], [3.309, 4.565, 8.278], [6.03, 0.002, 5.16], [0.724, 1.404, 5.184], [2.524, 2.526, 9.972], [3.577, 2.808, 23.149], [5.327, 3.925, 23.43], [0.08, 5.335, 22.948], [5.32, 5.296, 24.899], [5.366, 6.728, 20.989], [7.237, 0.316, 20.839], [7.12, 5.578, 20.855], [7.08, 1.342, 24.54], [7.078, 0.085, 22.958], [8.805, 9.424, 21.392], [1.826, 0.046, 24.912], [3.46, 5.697, 20.797], [7.075, 8.059, 23.141], [5.39, 9.434, 21.345], [1.813, 9.481, 21.297], [1.721, 9.222, 17.552], [6.989, 5.639, 17.342], [3.498, 0.528, 20.892], [10.486, 5.602, 20.8], [1.719, 3.034, 19.273], [3.566, 5.336, 22.948], [0.376, 2.552, 15.905], [8.831, 3.924, 23.433], [8.824, 5.298, 24.9], [0.109, 4.384, 19.251], [3.111, 4.651, 18.939], [8.833, 0.046, 24.91], [5.328, 0.047, 24.913], [5.325, 9.177, 23.44], [1.879, 8.336, 19.589], [3.574, 0.084, 22.956], [1.53, 1.398, 20.466], [0.08, 2.809, 23.151], [3.571, 6.587, 24.534], [1.828, 3.926, 23.437], [10.378, 0.243, 20.91], [0.079, 0.086, 22.952], [0.074, 8.06, 23.144], [5.331, 2.489, 24.959], [1.82, 7.739, 24.963], [7.942, 3.612, 17.459], [0.34, 7.007, 18.966], [6.886, 1.867, 19.284], [3.579, 1.339, 24.54], [6.989, 4.627, 15.337], [8.784, 4.43, 21.358], [8.733, 6.8, 20.474], [1.83, 2.488, 24.967], [5.325, 7.736, 24.962], [10.404, 9.533, 19.283], [7.18, 9.45, 19.334], [7.072, 6.589, 24.529], [0.058, 1.418, 17.83], [7.07, 5.335, 22.944], [5.304, 8.334, 19.682], [8.826, 9.177, 23.436], [0.08, 1.338, 24.54], [2.72, 1.683, 17.708], [1.775, 6.78, 21.054], [8.761, 8.069, 18.866], [7.082, 2.81, 23.146], [8.821, 7.739, 24.96], [2.084, 6.155, 16.672], [1.865, 4.19, 21.177], [1.823, 9.177, 23.437], [3.573, 8.06, 23.15], [5.427, 1.424, 21.089], [4.989, 3.012, 17.902], [1.824, 5.297, 24.91], [8.829, 2.489, 24.966], [8.833, 6.401, 17.49], [0.073, 6.591, 24.533], [0.983, 3.029, 13.894], [5.52, 2.878, 19.674], [3.514, 3.77, 15.913], [6.748, 7.163, 18.666], [6.075, 1.975, 15.816], [6.522, 4.621, 19.167], [0.183, 5.53, 17.489], [4.912, 0.085, 17.316], [0.324, 10.222, 17.154], [3.374, 5.027, 17.084], [0.716, 0.491, 15.547], [10.131, 4.532, 15.312], [4.196, 1.495, 16.732], [3.994, 3.225, 13.302], [3.483, 1.061, 15.146], [9.384, 9.193, 17.005], [5.317, 4.123, 21.225], [3.567, 7.191, 19.298], [8.955, 2.122, 15.355], [6.989, 7.306, 15.538], [4.92, 5.888, 16.982], [8.884, 1.444, 20.825], [7.482, 3.024, 15.88], [5.121, 8.741, 14.16], [1.259, 3.728, 17.246], [2.788, 1.804, 13.432], [6.696, 8.187, 14.078], [3.641, 9.676, 19.47], [3.674, 2.373, 19.928]]}, "structure_after_r2SCAN": {"cell_angstrom": [10.5, 10.5, 30.0], "elements": "O Si O O O Si Si Si Si O O Si O O O O Si O O O O O O Si O Si O O O O O Si O O O O Si O O Si O O Si O Si Si O O O Si Si Si Si O Si Si O Si O O O Si Si O O O O O O O O O O Hf O O O Hf Hf Hf O O O Hf O O O O Hf Hf Hf Hf O Hf Hf O O O O O Hf Hf O O O Hf Hf Hf O O O O O O O Hf O O O O O O O Hf O O Hf Hf Hf O O Hf O O O O Hf O O O O O O Hf O Mo O O O O Sc O Mo Mo O O Mo O O O O O O O O O Mo O O Sc Mo O O", "tags": "10011101111111000001100011010111011110101011100001010001110100000111000122221112212121111111212211222121222122221112111221121212211122112211221211111111111111111111111111111", "positions_angstrom": [[0.63, 8.576, 12.57], [4.524, 10.298, 5.696], [1.972, 4.996, 6.242], [3.094, 10.488, 9.505], [2.756, 5.214, 10.59], [4.836, 3.944, 12.286], [3.104, 3.962, 6.813], [0.917, 7.064, 12.029], [6.939, 9.719, 10.138], [0.727, 9.109, 9.965], [7.662, 9.836, 13.882], [0.398, 9.742, 11.446], [3.607, 1.224, 11.88], [7.66, 3.209, 10.477], [4.598, 0.019, 7.334], [3.506, 0.895, 5.033], [0.924, 6.164, 6.708], [7.426, 4.479, 6.09], [9.435, 8.549, 8.406], [0.543, 5.854, 13.02], [6.747, 10.377, 11.6], [1.912, 10.171, 6.638], [0.801, 6.593, 8.277], [9.848, 1.529, 6.041], [2.54, 7.255, 11.895], [10.189, 4.586, 13.623], [3.828, 8.836, 5.472], [8.341, 1.774, 12.663], [4.62, 3.964, 6.146], [4.714, 5.591, 12.382], [4.709, 3.631, 10.649], [0.104, 7.733, 9.271], [3.237, 8.404, 7.991], [6.322, 3.439, 12.785], [6.728, 7.249, 12.507], [4.85, 7.139, 10.489], [2.687, 1.069, 10.608], [7.57, 10.186, 7.29], [8.894, 4.369, 12.633], [2.565, 8.672, 6.517], [9.375, 10.118, 11.813], [9.697, 3.078, 6.447], [7.823, 3.235, 12.106], [7.357, 8.16, 10.234], [6.445, 7.0, 10.888], [2.15, 1.126, 5.916], [9.974, 0.565, 7.354], [9.91, 5.659, 6.324], [6.497, 2.114, 6.677], [3.328, 3.923, 9.797], [7.138, 0.727, 6.106], [8.052, 0.19, 12.527], [8.919, 4.444, 6.795], [8.658, 4.427, 8.414], [4.135, 9.626, 8.619], [7.336, 4.356, 9.372], [5.507, 9.596, 9.432], [3.701, 6.314, 11.34], [6.092, 4.233, 8.292], [1.25, 0.646, 11.405], [2.488, 2.455, 6.812], [8.942, 10.105, 8.172], [6.124, 3.7, 6.748], [1.508, 7.546, 6.034], [8.492, 1.073, 5.261], [7.06, 5.642, 10.31], [8.211, 0.061, 9.548], [10.514, 6.843, 10.656], [3.309, 4.565, 8.278], [6.03, 0.002, 5.16], [0.724, 1.404, 5.184], [2.437, 2.555, 9.895], [2.517, 3.484, 22.933], [4.267, 4.601, 23.214], [-0.98, 6.011, 22.732], [4.26, 5.972, 24.683], [4.399, 7.399, 20.745], [6.195, 0.931, 20.597], [6.069, 6.148, 20.62], [6.02, 2.018, 24.324], [6.017, 0.761, 22.742], [7.736, 10.089, 21.199], [0.766, 0.722, 24.696], [2.523, 6.355, 20.587], [6.014, 8.735, 22.925], [4.271, 10.122, 21.063], [0.778, 10.088, 21.075], [0.676, 9.505, 17.303], [6.018, 6.082, 17.092], [2.487, 1.035, 20.656], [9.392, 6.299, 20.594], [0.742, 3.733, 19.413], [2.505, 6.012, 22.732], [-0.021, 2.867, 15.877], [7.77, 4.6, 23.217], [7.764, 5.974, 24.684], [-0.928, 4.958, 19.158], [2.324, 5.15, 18.893], [7.772, 0.722, 24.694], [4.267, 0.723, 24.697], [4.264, 9.853, 23.224], [0.83, 8.869, 19.381], [2.514, 0.76, 22.74], [0.491, 2.021, 20.391], [-0.981, 3.485, 22.935], [2.51, 7.263, 24.318], [0.767, 4.602, 23.221], [9.328, 0.812, 20.653], [-0.981, 0.762, 22.736], [-0.987, 8.736, 22.928], [4.271, 3.165, 24.743], [0.759, 8.415, 24.747], [7.118, 4.134, 17.352], [-0.726, 7.509, 18.765], [5.74, 2.454, 18.97], [2.518, 2.015, 24.324], [6.239, 5.066, 15.178], [7.722, 5.057, 21.141], [7.644, 7.418, 20.255], [0.77, 3.164, 24.751], [4.265, 8.412, 24.746], [9.388, 10.008, 19.078], [6.165, 9.998, 19.137], [6.012, 7.265, 24.313], [-0.782, 1.748, 17.594], [6.01, 6.011, 22.728], [4.28, 8.954, 19.383], [7.765, 9.853, 23.22], [-0.981, 2.014, 24.324], [1.736, 1.941, 16.841], [0.744, 7.37, 20.824], [7.71, 8.572, 18.542], [6.021, 3.486, 22.93], [7.76, 8.415, 24.744], [1.164, 6.526, 16.66], [0.88, 4.84, 21.064], [0.763, 9.853, 23.221], [2.512, 8.736, 22.934], [4.377, 2.136, 20.89], [3.896, 3.527, 17.518], [0.764, 5.973, 24.694], [7.768, 3.165, 24.75], [7.871, 6.816, 17.276], [-0.987, 7.267, 24.317], [0.544, 3.159, 13.773], [4.408, 3.464, 19.415], [2.273, 4.172, 15.551], [5.715, 7.714, 18.321], [5.495, 2.315, 15.76], [5.449, 5.141, 18.933], [-0.765, 5.942, 17.352], [4.087, 0.503, 17.338], [-0.669, 10.566, 16.882], [2.396, 5.291, 16.889], [-0.22, 0.741, 15.29], [9.824, 4.843, 15.193], [3.47, 1.824, 16.467], [3.588, 3.504, 13.187], [3.23, 1.189, 14.797], [8.316, 9.606, 16.78], [4.224, 4.754, 20.99], [2.566, 7.768, 19.083], [8.386, 2.721, 15.334], [6.141, 7.709, 15.4], [3.927, 6.151, 16.665], [7.843, 2.029, 20.433], [6.825, 3.476, 15.761], [4.835, 9.17, 13.514], [0.498, 4.13, 17.391], [2.404, 2.04, 13.238], [6.322, 8.486, 13.847], [2.538, 10.227, 19.209], [2.618, 2.735, 19.48]]}, "run_times": ["melt and quench of 2 cells with the learned potential PET-MAD, 64 runs (173 atoms): 3,276 to 6,754 s each on 4 vCPUs (AMD EPYC).", "r²SCAN relaxation, 128 runs (173 atoms): 110 to 1,056 s each on 16 vCPUs (AMD EPYC, Intel Xeon).", "HSE06 single point, 4 runs (173 atoms): 512 to 878 s each on 16 vCPUs (AMD EPYC, Intel Xeon)."]}